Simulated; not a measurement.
{"step": "CH2C* → CHC* + H*", "face": "CoSi₂(111)", "about": "Part of a network of reactions for the thermal atomic layer deposition of CoSi2 on itself. The slab was cut from the crystal at rev-vdW-DF2's lattice (a = 5.349 Å), and is 10.7 Å thick, with its lowest 50% of atoms held and Si outermost. In rev-vdW-DF2 it had the lowest surface energy of 18 endings of 9 low-index faces that aren't polar, each in its smallest cell, at chemical potentials midway between those of the film's equilibria with its two neighbouring solids. In rev-vdW-DF2's tests of this slab with Cl, CO and an adatom, a finer k-mesh than the energies' moved an energy of adsorption by up to 0.02 eV (1.6%), a wider cell (where the site was the same) by 0.01 eV (1.2%), and more held layers by 0.09 eV (7.5%), where the percentages are of those energies' mean size.", "method": "Plane-wave PAW DFT in our DFT code. rev-vdW-DF2 made the structures and vibrations, from starts that learned potentials proposed, and r²SCAN+rVV10, optB88-vdW and RPBE are single points on those structures. optB88-vdW is close kin to rev-vdW-DF2, so their agreement shows little, and RPBE has no dispersion, so it binds large fragments too weakly. A star marks what is adsorbed. Each fragment is alone in its cell on a clean face, where a film that grows is crowded and rough. Energies are electronic, with no zero-point energy unless they say so. The slab is Co36Si72, with its lowest 54 atoms held, in a cell of 1.12 nm² by 27.5 Å, with a dipole correction. Its k-mesh is 2×2 shifted for structures and 3×3 shifted for energies, which are extrapolated from a Gaussian smearing of 0.2 eV. Each energy had a search for lower electronic states. rev-vdW-DF2's also tested for a magnet, and the other methods have spin only where it found one. Wavenumbers are with the slab held still, so by the reduced mass the stretch of a bond to one of its atoms is too low, by up to about half where that atom is much the lighter. Reactants and products are each at their lowest found, and apart, from runs that aren't among those timed here. Atoms count as bonded within 1.22 times the sum of their covalent radii plus 0.1 Å, and hollows of different stacking aren't told apart.", "search": "The learned potential PET-MAD began 18 scans and 40 guesses with the bonds half made, and refined the lowest, which it also tried at 24 other places. Another learned potential climbed from 32 copies of the lowest tops. DFT tried 4 of the lowest paths, and a lower one may exist. Moves between sites and conformers are taken to be faster than the step. One calculator jumped between all these structures, which is the likely cause of any warning on its trajectory's energy.", "known_errors": ["Against 15 barriers of small molecules on Ru, Rh, Ir and NiAl, derived from measurements (three are those of functionals that match molecular beams, one of them RPBE), the mean absolute error was 0.41 eV (46% of the mean size) in rev-vdW-DF2, 0.50 (55%) in r²SCAN+rVV10, 0.35 (39%) in optB88-vdW and 0.16 (18%) in RPBE. On average rev-vdW-DF2 put the 7 from the gas 0.56 eV (77%) too low, the 5 splittings on the surface 0.29 eV (31%) too low and the 3 recombinations 0.28 eV (22%) too high. In rev-vdW-DF2, 29 differences between them of over 0.2 eV (0.87 on average) were 58% off, and 86% had the right sign. So rev-vdW-DF2 missed our pass mark (0.2 eV and 25%, with differences under 50% off and 85% right in sign). RPBE met it. Trends between faces are barely tested. No measured case had a halogen, a precursor or a large ligand, or was on Mo or a silicide.", "A random 162 steps were searched again on PET-MAD alone, about three times as hard and from another seed. In rev-vdW-DF2 its top was over 0.1 eV lower (about 14% of a typical barrier) in 24, and that much higher in 11. Only 10 of the lower ones were converged saddles that lead to the products, and those were at most 0.5 eV lower.", "As a test of the program alone, VASP made r²SCAN+rVV10 single points on the same structures for 1099 steps of smaller fragments without spin. Its barriers differed from our DFT code's by a mean 0.004 eV (0.6% of their mean size), and by at most 0.03."], "outcome": "The top is a saddle that was converged on DFT's forces, with a negative curvature along its mode. DFT relaxations from its two sides gave the structures before and after it. Those could stop at 0.05 eV/Å, so either may be a shelf and no true minimum.", "top_above_the_reactants_eV": {"rev-vdW-DF2": 1.04, "r²SCAN+rVV10": 0.92, "optB88-vdW": 1.19, "RPBE": 1.31, "range": "0.39 eV, 35% of their mean size (0.27 eV without RPBE)"}, "reaction_energy_eV": {"rev-vdW-DF2": 0.11, "r²SCAN+rVV10": -0.08, "optB88-vdW": 0.19, "RPBE": 0.24, "range": "0.32 eV, 206% of their mean size (0.27 eV without RPBE)", "signs": "differ"}, "rates": {"about": "By transition-state theory, at kT/h over the highest in free energy of the top and the two sides, with no tunnelling, diffusion or count of equivalent paths. Where two fragments meet, a constant is per site, and is to be multiplied by both coverages. The adsorbate's atoms vibrate harmonically on a rigid slab, with imaginary modes and those under 50 cm⁻¹ raised to that, which understates the entropy of what is loosely bound.", "°C": [200, 300, 400], "forward": {"rev-vdW-DF2_zero_point_change_to_the_top_eV": -0.11, "rev-vdW-DF2_prefactor_over_the_top_at_300_°C_per_s": "9.1e+11", "log10_rate_constant_per_s": {"rev-vdW-DF2": [2.0, 3.8, 5.0], "r²SCAN+rVV10": [3.4, 4.8, 5.9], "optB88-vdW": [0.4, 2.4, 3.8], "RPBE": [-0.8, 1.4, 3.0], "range": [4.2, 3.4, 2.9], "range_without_RPBE": [3.0, 2.4, 2.1]}}, "backward": {"rev-vdW-DF2_zero_point_change_to_the_top_eV": 0.0, "rev-vdW-DF2_prefactor_over_the_top_at_300_°C_per_s": "4.2e+12", "log10_rate_constant_per_s": {"rev-vdW-DF2": [2.7, 4.4, 5.7], "r²SCAN+rVV10": [1.9, 3.8, 5.1], "optB88-vdW": [1.9, 3.8, 5.1], "RPBE": [1.2, 3.2, 4.6], "range": [1.5, 1.2, 1.1], "range_without_RPBE": [0.8, 0.6, 0.6]}}}, "in_rev-vdW-DF2": {"apart": {"CH2C*": "C to 1 Co and 1 Si", "CHC*": "C to 1 Co and 1 Si (×2)", "H*": "H to 1 Co and 1 Si"}, "along_the_path": {"before": {"eV_against_the_top_on_the_structures_mesh": -0.6, "parting_C2–H3_Å": 1.1, "bonded": "C to 2 Co and 2 Si; C to 1 Si"}, "top": {"eV_against_the_top_on_the_structures_mesh": 0.0, "parting_C2–H3_Å": 1.51, "bonded": "C to 2 Co and 2 Si; C to 1 Co and 1 Si; H to 1 Co"}, "after": {"eV_against_the_top_on_the_structures_mesh": -0.3, "parting_C2–H3_Å": 2.25, "bonded": "C to 2 Co and 2 Si; C to 1 Co and 1 Si; H to 1 Co and 1 Si"}}, "at_the_top": {"bonds_to_the_slab_Å": {"C1–Si(s)": [1.82, 2.03], "C1–Co(s)": [2.0, 2.06], "C2–Si(s)": [1.9], "C2–Co(s)": [2.04], "H3–Co(s)": [1.56]}, "own_bonds_Å": {"C1–C2": 1.47, "C2–H4": 1.1}, "bader_charge_e": -2.13, "bader_charges_e": {"C1": -1.42, "C2": -0.72, "H3": -0.06, "H4": 0.07}, "work_function_eV": {"clean": 5.15, "with_it": 4.67}, "d_band_centre_of_the_bonded_atoms_when_clean_eV": -1.26, "largest_move_of_a_slab_atom_Å": 0.61, "wavenumbers_cm-1": "821i 319 387 489 584 634 672 1005 1044 1115 1759 3000", "structure_Å": "C1 0.00 0.00 0.30; C2 -1.04 0.66 1.10; H3 -2.26 -0.24 0.96; H4 -1.13 0.45 2.18; Si(s) 0.09 1.01 -1.46; Co(s) 1.88 -0.16 -0.51; Co(s) -1.80 -0.29 -0.54; Si(s) 0.38 -1.78 0.34; Si(s) -1.63 2.20 0.16"}}, "run_times": ["a search for a fragment's poses with the learned potential PET-MAD (112 atoms): 315 s on 16 vCPUs (AMD EPYC).", "a search for a step's saddles with the learned potential PET-MAD (112 atoms): 914 s on 16 vCPUs (AMD EPYC).", "rev-vdW-DF2 search for a saddle and its ends in our DFT code, with the learned potential PET-MAD choosing the steps, 2 runs (112 atoms): 560 to 1,066 s each on 16 vCPUs (AMD EPYC).", "rev-vdW-DF2 relaxation of a slab in our DFT code (108 atoms): 32 s on 16 vCPUs (AMD EPYC).", "rev-vdW-DF2 single point on a slab in our DFT code, with a search for lower electronic states, 3 runs (108 to 112 atoms): 19 to 465 s each on 16 vCPUs (AMD EPYC).", "r²SCAN+rVV10 single point on a slab in our DFT code, with a search for lower electronic states, 2 runs (108 to 112 atoms): 115 to 216 s each on 16 vCPUs (AMD EPYC).", "optB88-vdW single point on a slab in our DFT code, with a search for lower electronic states, 2 runs (108 to 112 atoms): 45 to 72 s each on 16 vCPUs (AMD EPYC).", "RPBE single point on a slab in our DFT code, with a search for lower electronic states, 2 runs (108 to 112 atoms): 34 to 52 s each on 16 vCPUs (AMD EPYC).", "searches for saddles and their ends with a learned potential, and not DFT (112 atoms): 19 s on one shared H100.", "rev-vdW-DF2 force constants of an adsorbate by finite differences in our DFT code (112 atoms): 441 s on 16 vCPUs (AMD EPYC)."]}